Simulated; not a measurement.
{"formula": "NbO2F", "space_group": "P2_12_12_1", "property": "refractive index and optical absorption", "method": {"name": "r²SCAN by independent particles, moved to HSE06's gap, without excitons, local fields, phonons or spin–orbit coupling", "program": "dft", "known_error": "In our tests on 54 crystals with direct gaps over 1.2 eV, it missed the refractive index measured below the gap by 3% on average, while Abbe numbers were about a quarter too high, and absorption near the edge was often only half the measured."}, "notes": ["The onsets share the error of HSE06's gap. In our tests on 35 oxides of early transition metals to which it gave over 4 eV, HSE06's gap was always wider than the measured one, mostly an edge of absorption, by 1.0 eV on average.", "Coordinates of k are in the reciprocal axes of the conventional cell.", "The remaining notes are on the crystal's structure and ground state.", "In a wide-gap oxide of Ti, V, Nb, Ta, Mo or W, the gap in r²SCAN is typically 0 to 15% below the measured edge of absorption, by our tests."], "caution": "The crystal's structure or ground state is in some doubt; see the notes after the results.", "values": {"refractive_index_at_long_wavelengths": 2.08, "electronic_permittivity": 4.31, "refractive_index_at_589_nm": 2.14, "refractive_index_at_589_nm_by_polarisation": {"along a": 2.15, "along b": 2.1, "along c": 2.18}, "birefringence_at_long_wavelengths": 0.072, "birefringence_at_589_nm": 0.082, "abbe_number": 22, "onset_of_direct_absorption_at_1_per_μm_eV": 4.47, "onset_above_band_gap_eV": 0.1, "onset_of_direct_absorption_at_10_per_μm_eV": 4.52, "direct_absorption_at_589_nm_per_μm": 0, "efficiency_of_an_ideal_solar_cell_0.5_μm_thick_by_direct_absorption_percent": 0.0}, "structure": {"cell": {"a": 4.715, "b": 4.987, "c": 8.806}, "sites": [["Nb", "4a", 0.2104, 0.2658, 0.1528], ["O", "4a", -0.0058, 0.5668, 0.1851], ["O", "4a", 0.0021, 0.6192, 0.5021], ["F", "4a", 0.0021, 0.051, 0.6903]], "relaxed_in": "r²SCAN", "starting_structure": "a calculated one from the Alexandria database"}, "ground_state": {"method": "r²SCAN", "program": "dft", "energy_above_hull_meV_per_atom": 47, "magnetic_order": "none"}, "notes_on_the_results": {"notes": ["Every transition is moved up by 1.01 eV, which makes the least direct gap 4.46 eV, as in HSE06. The band gap in HSE06 is 4.37 eV, and without phonons nothing is absorbed between the two.", "The transition across r²SCAN's least direct gap, at a point near k = (0, 0, 0.33), is weak: its Kane energy 2|p|²/m is 0.06 eV, as a mean over polarisations (0.00 along a, 0.00 along b and 0.17 along c). The first transition at that point whose mean Kane energy is 1 eV or more lies 0.99 eV higher. But absorption is strong just above that gap, so the transition across the least direct gap doesn't describe the edge.", "The polarisations' onsets lie close together: their spread, from where one reaches 1 per μm to where all do, is 0.03 eV.", "Up to 11 eV, the mean ε₂, smoothed by 0.1 eV, has a peak of 5.9 at 6.3 eV.", "The remaining notes are on the crystal's structure and ground state.", "The crystal's relaxation moved far from the starting structure.", "The crystal lies 47 meV per atom above another structure of this formula, one from our own calculations in space group P3_121."]}, "run_times": {"this_property": ["HSE06 single point with band energies (16 atoms, 32 k-points, bands at 5 k-points): 14 s on 16 vCPUs (AMD EPYC).", "r²SCAN single point with independent-particle optics (16 atoms, 72 k-points, 130 bands, k·p interpolation between the k-points): 77 s on 4 vCPUs (Intel Xeon).", "r²SCAN single point with independent-particle optics (16 atoms, 72 k-points, 1 k-point for the optics, 45 empty bands): 37 s on 4 vCPUs (Intel Xeon).", "Together these used 11 vCPU-minutes."]}}